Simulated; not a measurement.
{"formula": "C6H8N4", "space_group": "Pna2_1", "property": "effective masses", "method": {"name": "r²SCAN+rVV10 without spin–orbit coupling or phonons, as the bare bands' conductivity masses, averaged over each edge's carriers at 300 K", "program": "The DFT code and BoltzTraP2 26.3.1", "known_error": "We have no test on crystals of molecules, whose masses depend strongly on the functional, and whose real carriers often hop as small polarons."}, "notes": ["A carrier's mass is the harmonic mean over directions.", "The distance to the next band is the least at one k-point, among the states within 0.1 eV of the edge.", "Coordinates of k are in the reciprocal axes of the conventional cell."], "caution": "The crystal's structure or ground state is in some doubt; see the notes after the results.", "structure": {"cell": {"a": 10.637, "b": 7.703, "c": 7.069}, "sites": [["C", "4a", 0.0052, 0.1479, 0], ["C", "4a", 0.0571, 0.3076, 0.0344], ["C", "4a", 0.0672, 0.99, 0.0474], ["C", "4a", 0.1787, 0.3203, 0.1382], ["C", "4a", 0.1941, 0.0029, 0.1365], ["C", "4a", 0.242, 0.1629, 0.1834], ["H", "4a", 0.0411, 0.5744, 0.0129], ["H", "4a", 0.0636, 0.1557, 0.4549], ["H", "4a", 0.0852, 0.8602, 0.4299], ["H", "4a", 0.0762, 0.5458, 0.4006], ["H", "4a", 0.1576, 0.3569, 0.7238], ["H", "4a", 0.1681, 0.6726, 0.755], ["H", "4a", 0.2152, 0.736, 0.1413], ["H", "4a", 0.1965, 0.9661, 0.7467], ["N", "4a", 0.0054, 0.4565, 0.9748], ["N", "4a", 0.0233, 0.8351, 0.0163], ["N", "4a", 0.2188, 0.4756, 0.1795], ["N", "4a", 0.2448, 0.3539, 0.6676]], "relaxed_in": "r²SCAN+rVV10", "starting_structure": "a measured one from the Crystallography Open Database"}, "values": {"electron_mass_mₑ": 2.0, "electron_masses_by_direction_mₑ": {"along b": 0.83, "along a": 4.5, "along c": 10}, "electron_density_of_states_mass_mₑ": 4.7, "effective_density_of_conduction_states_at_300_K_per_cm3": 2.6e+20, "conduction_bottom_at": "zone-boundary point k = (0, 0.5, 0.5)", "distance_to_the_next_conduction_band_eV": 0.0, "hole_mass_mₑ": 2.6, "hole_masses_by_direction_mₑ": {"along b": 1.4, "along c": 2.6, "along a": 32}, "hole_density_of_states_mass_mₑ": 5.1, "effective_density_of_valence_states_at_300_K_per_cm3": 2.9e+20, "valence_top_at": "near k = (0, 0.42, 0)", "distance_to_the_next_valence_band_eV": 0.0}, "ground_state": {"method": "r²SCAN+rVV10", "program": "dft", "energy_above_hull_meV_per_atom": 161, "magnetic_order": "none"}, "notes_on_the_results": {"notes": ["Two bands meet at the conduction bottom, to within 5 meV.", "The remaining notes are on the crystal's structure and ground state.", "In our tests on crystals of molecules, so narrow a gap in r²SCAN+rVV10 was typically 25 to 40% narrower than HSE06's, which may itself be too narrow."]}, "run_times": {"this_property": ["r²SCAN+rVV10 single point with band energies, 7 runs (72 atoms, 24 k-points): from 7 s (bands at 2 k-points) to 72 s (bands at 158 k-points) on 16 vCPUs, summing to 5.3 min.", "BoltzTraP2, band interpolation and Boltzmann transport (72 atoms, 8 bands, 554 irreducible k-points): 12 s on 4 vCPUs (AMD EPYC).", "Together these used 86 vCPU-minutes."]}}